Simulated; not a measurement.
{"formula": "Ca2Hf7O16", "space_group": "R-3", "property": "point defect", "of": {"defect": "Sm on Ca's site"}, "method": {"name": "HSE06 supercell at one k-point, with the atoms held where r²SCAN left them after a search in PBEsol, and corrected for its size, with the 4f electrons of Sm held in the core, as many as Sm³⁺ has", "program": "VASP 6.6.1, with our DFT code for the band gap and the permittivities, and pydefect 0.10.1 for the correction", "known_error": "This sort of defect wasn't checked systematically, but donors' levels deeper than 0.1 eV were 0.3 eV from measured ones on average, and anion vacancies' 0.5 eV; any level at which the 4f shell of Sm gains or loses an electron is missing, and so is any charge that needs one."}, "notes": ["Charges from +1 to −1 were calculated, in a supercell of 75 atoms whose images lie 9.5 Å apart. There, at one mean-value k-point, away from Γ, VASP relaxed eleven defect structures with PBEsol, and then, with r²SCAN, the best at each charge that the defect held. A relaxation stops, often at its first step in the second functional, once it is predicted to gain under 4 meV more in the first or 8 meV in the second, and that gain is counted. One that runs out of steps may have up to 50 meV left. The size correction (after Kumagai and Oba) uses a static permittivity of 18.3 to 18.9 by axis.", "The 4f electrons of Sm are held in the core, so any band edge, level or trapping that they would bring is left out.", "This Sm has its usual valence at a charge of +1, so at −1 the last electrons may be trapped on the host's atoms beside it. Only the nearest neighbours are listed, so longer bonds may be left out.", "The remaining notes are on the crystal's structure and ground state.", "The gap in r²SCAN is typically 20 to 30% too narrow, by our tests."], "caution": "Some of these results are doubtful; see the notes after them.", "values": {"host_band_gap_eV": 5.98, "stable_charges": null, "transition_levels": [{"charges": "+1/-1", "above_valence_band_eV": null, "below_conduction_band_eV": null}]}, "structure": {"cell": {"a": 6.327, "c": 26.355}, "sites": [["Ca", "6c", 0, 0, 0.3333], ["Hf", "3a", 0, 0, 0], ["Hf", "18f", 0.0016, 0.3725, 0.8859], ["O", "6c", 0, 0, 0.238], ["O", "6c", 0, 0, 0.4263], ["O", "18f", 0.0076, 0.2882, 0.9596], ["O", "18f", 0.0135, 0.2876, 0.1361]], "relaxed_in": "r²SCAN", "starting_structure": "a calculated one from the Materials Project"}, "ground_state": {"method": "r²SCAN", "program": "our DFT code", "energy_above_hull_meV_per_atom": 3, "magnetic_order": "none"}, "notes_on_the_results": {"notes": ["VASP then ran HSE06 on two of the defect's structures and on the perfect cell, with the atoms held. Those are the states that were stable in r²SCAN or might become so, and the hybrid hasn't tested any other charge. The valence-band top is the perfect cell's highest level, moved by r²SCAN's step from its k-point to the true top, and the gap of 6.0 eV is HSE06's by our DFT code. These values leave out spin–orbit coupling, which hardly changes the ground state's gap.", "The study in r²SCAN has these doubts. At a charge of −1, but for the move of the conduction-band bottom to HSE06's, electrons are bound hardly more deeply than in the perfect crystal, if at all, and may lie on the host. So that charge isn't counted. Whether a charge more negative than 0 is stable isn't known, since that turns on an energy that this method can't give. The hybrid ran only on its structures, so a level beside a charge of −1 isn't settled here either.", "As the Fermi level rises through the gap, the defect's charge seems to go from +1 to −1. (+1/−1) isn't settled: at a charge of 0, the search for a trapped electron found only one that has at most a quarter of its orbital on any one atom, and whose depth this method can't give. Whatever that state's energy, the charges +1 and −1 cross 4.69 eV above the valence-band top and 1.29 eV below the conduction-band bottom, so the donor level is at least that deep. The charge of −1 may not be stable at all, since the state at a charge of 0 may lie lower.", "Counting from the valence-band top, the study from r²SCAN's energies, in the same gap, has (+1/−1) unsettled at 4.62 eV. Not all of that study's levels are settled.", "At a charge of +1, it has 8 O at 2.44 to 2.52 Å, where Ca had 8 O at 2.45 to 2.55 Å. At a charge of −1, it has 8 O at 2.40 to 2.52 Å, where Ca had 8 O at 2.45 to 2.55 Å.", "HSE06 often makes so wide a gap too narrow, by a few tenths of an eV or, in the widest, by over 2 eV, so levels may lie further from one edge or both than is given, and one just inside the true gap may be missed."]}, "run_times": {"this_property": ["Our DFT code, r²SCAN single point (25 atoms, 32 k-points): 12 s on 4 vCPUs (Intel Xeon 6975P-C).", "Our DFT code, HSE06 single point with band energies (25 atoms, 25 k-points, bands at 2 k-points): 86 s on 16 vCPUs (AMD EPYC).", "Our DFT code, r²SCAN single point with band energies (25 atoms, 81 k-points, bands at 4 k-points): 24 s on 4 vCPUs (Intel Xeon 6975P-C).", "Our DFT code, r²SCAN DFPT Γ-point phonons, permittivity and Born charges with their ground state (25 atoms, 32 k-points, further k-points of its own for the field's response): 3.0 min on 4 vCPUs (AMD EPYC 9R45).", "pydefect, finite-size charge corrections, 19 runs: 2 to 4 s each on 4 vCPUs (AMD EPYC), summing to 45 s.", "Its runs, timed or not, include those on the perfect crystal, and the semilocal search for the defect's structures."]}}